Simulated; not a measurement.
{"formula": "HfTi2Al3", "space_group": "Cmmm", "property": "magnetic ground state among collinear orders", "method": {"name": "r²SCAN", "program": "dft", "known_error": "On metals with no moment on V to Ni or in an f shell in our tests, it told rightly whether a magnet has a net moment or is an antiferromagnet in 4 of 7, gave moments to 7 of 18 that have no magnetic order, and made weak magnets' moments several times too large. Its competing phases and elements may have used any of our builds. Put on one zero, their energies agreed within 0.13 meV per atom in nine of ten, but about one magnetic run in fifty ended in another state."}, "notes": ["The moments are spins alone, and a site's is that within a sphere whose radius is about 0.4 of its atom's shortest bond.", "The values with spin–orbit coupling rest on a further run, with no atom moved and the spins started along c. All the others leave it out."], "caution": "Some of these results are doubtful; see the notes after them.", "structure": {"cell": {"a": 4.064, "b": 12.174, "c": 4.116}, "sites": [["Hf", "2a", 0, 0, 0], ["Ti", "4i", 0, 0.3281, 0], ["Al", "2c", 0.5, 0, 0.5], ["Al", "4j", 0, 0.1689, 0.5]], "relaxed_in": "r²SCAN", "starting_structure": "a calculated one from the Alexandria database"}, "values": {"magnetic_order": "antiferromagnetic", "kind_of_order_is_decided_in_this_method": true, "net_moment_μB_per_formula_unit": 0.0, "site_moments_μB": {"Ti": [0.5, -0.5]}, "with_spin_orbit": {"sizes_of_spin_moments_μB": {"Ti": 0.49}}, "without_it_on_the_same_k_points": {"sizes_of_spin_moments_μB": {"Ti": 0.5}}, "list_of_orders": [{"order": "the ground state's order (spins opposed in none of the Ti–Ti pairs at 2.79 Å, none at 4.13 Å and all at 4.15 Å)", "energy_meV_per_magnetic_atom": -3.4}, {"order": "no moments", "energy_meV_per_magnetic_atom": 0}, {"order": "spins opposed in none of the Ti–Ti pairs at 2.79 Å, all at 4.13 Å and none at 4.15 Å", "energy_meV_per_magnetic_atom": 2.5}, {"order": "parallel spins (0.4 μB on Ti)", "energy_meV_per_magnetic_atom": 4.4}]}, "ground_state": {"method": "r²SCAN", "program": "dft", "energy_above_hull_meV_per_atom": 38}, "notes_on_the_results": {"notes": ["By their coarse meshes of k-points, the list's energies can be several meV off.", "Spins are parallel out to 4.12 Å, and opposed in all of the Ti–Ti pairs at 4.18 Å and in none at 4.97 Å. The spins form (010) layers 1.9 to 4.2 Å apart, two up and two down. DFT often gives a metal weak moments that the real one lacks, so this one's may not be real.", "This is the lowest state found from 11 collinear starts. The list's distances and energies, per Ti, are from rougher runs with fewer k-points, on the structure relaxed from parallel spins. With the two compared states relaxed and with the full k-points, this state lies 4.6 meV per Ti below the state without moments."]}}